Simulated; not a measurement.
{"formula": "LiBiF4", "space_group": "I4_1/a", "property": "Seebeck coefficient against doping and temperature", "of": {"carriers": "holes"}, "method": {"name": "Boltzmann equation at a constant relaxation time, on HSE06's bands with spin–orbit coupling, as our own script fitted them to its levels and r²SCAN's", "program": "The DFT code and BoltzTraP2 26.3.1", "known_error": "In our only tests with gaps over 1 eV in r²SCAN, on three oxides and TiCoSb, whose gaps reach 2.2 eV, it fell short of all 14 measured coefficients, typically by a third."}, "notes": ["BoltzTraP2 interpolated the bands from 106 k-points that symmetry leaves distinct, and misses further points near the edges by about 1 meV.", "Each mass is that of one parabolic band with as many holes and the same conductivity or Seebeck coefficient.", "The values without an axis are for grains of all orientations side by side.", "While one sign of carrier conducts, the coefficient depends on how the relaxation time changes with energy, and not on its length. The second set of values has scattering in proportion to the density of states, which in doped crystals missed measurements by more, nearly always falling short, and sometimes had the wrong sign.", "Doping only moves the Fermi level in the static crystal's bands, which is crude at 10²¹ per cm³. Phonon drag and polarons are left out, and whether the crystal can be so doped or so heated isn't calculated.", "The remaining notes are on the crystal's structure and ground state.", "Without spin–orbit coupling, the gap in r²SCAN of a compound of Pb, Bi or Po can be far wider than the real one, as it is in PbTe and Bi₂Te₃.", "With spin–orbit coupling a gap in r²SCAN is usually too narrow, so it needn't be nearer the real one than the gap without."], "caution": "Some of these results are doubtful; see the notes after them.", "structure": {"origin_choice": 2, "cell": {"a": 5.264, "c": 11.239}, "sites": [["Li", "4a", 0, 0.25, 0.125], ["Bi", "4b", 0, 0.25, 0.625], ["F", "16f", 0.158, 0.0243, 0.795]], "relaxed_in": "r²SCAN", "starting_structure": "a measured one from the Crystallography Open Database"}, "values": {"net_doping_per_cm3": [1e+18, 1e+19, 1e+20, 1e+21], "seebeck_coefficient_microvolt_per_K": {"300 K": [666, 468, 271, 96], "600 K": [741, 543, 345, 154], "900 K": [777, 579, 381, 184]}, "seebeck_coefficient_with_scattering_by_density_of_states_microvolt_per_K": {"300 K": [628, 430, 237, 70], "600 K": [703, 505, 308, 119], "900 K": [742, 544, 346, 152]}, "seebeck_coefficient_by_axis_microvolt_per_K": {"a": {"300 K": [673, 475, 279, 102], "600 K": [749, 551, 353, 161], "900 K": [785, 586, 388, 191]}, "c": {"300 K": [660, 462, 266, 91], "600 K": [734, 536, 338, 148], "900 K": [771, 572, 374, 178]}}, "conductivity_over_relaxation_time_1e18_per_ohm_m_s": {"300 K": [0.0086, 0.086, 0.87, 8.8], "600 K": [0.0085, 0.085, 0.85, 8.3], "900 K": [0.0079, 0.079, 0.78, 7.5]}, "conductivity_over_relaxation_time_by_axis_1e18_per_ohm_m_s": {"a": {"300 K": [0.0055, 0.055, 0.56, 6.0], "600 K": [0.0058, 0.058, 0.58, 5.9], "900 K": [0.0055, 0.055, 0.55, 5.4]}, "c": {"300 K": [0.015, 0.15, 1.5, 14], "600 K": [0.014, 0.14, 1.4, 13], "900 K": [0.012, 0.12, 1.2, 12]}}, "fermi_level_below_the_valence_band_top_eV": {"300 K": [-0.14, -0.08, -0.01, 0.09], "600 K": [-0.32, -0.2, -0.08, 0.07], "900 K": [-0.53, -0.35, -0.17, 0.03]}, "conductivity_mass_in_electron_masses": {"300 K": [3.3, 3.3, 3.2, 3.2], "600 K": [3.3, 3.3, 3.3, 3.4], "900 K": [3.6, 3.6, 3.6, 3.8]}, "seebeck_mass_in_electron_masses": {"300 K": [3.8, 3.8, 3.8, 3.4], "600 K": [3.4, 3.4, 3.4, 3.2], "900 K": [3.0, 3.0, 3.0, 2.8]}, "highest_power_factor_over_relaxation_time_1e10_W_per_m_K2_s": {"300 K": 9.0, "600 K": 20, "900 K": 25}, "doping_at_that_power_factor_per_cm3": {"300 K": 5e+20, "600 K": 9e+20, "900 K": 1e+21}, "seebeck_coefficient_at_that_power_factor_microvolt_per_K": {"300 K": 148, "600 K": 163, "900 K": 184}, "gap_of_these_bands_eV": 5.41}, "ground_state": {"method": "r²SCAN", "program": "dft", "energy_above_hull_meV_per_atom": 0, "magnetic_order": "none"}, "notes_on_the_results": {"notes": ["The bands are r²SCAN's, corrected by a fit to HSE06's own levels at 41 k-points. Near the edges the fit misses a point that is left out of it by about 1 meV, on average.", "The bands have a gap of 5.41 eV, against a gap of 4.55 eV in r²SCAN with spin–orbit coupling.", "Within 0.3 eV of their top, the valence bands have maxima at Γ (one valley).", "The highest power factor is sought among the dopings of 10¹⁷ to 10²¹ per cm³ that give the coefficient the carriers' own sign, and leave the Fermi level within 0.5 eV of the gap. At 900 K it is still rising at one of those limits.", "The remaining notes are on the crystal's structure and ground state.", "Learned potentials relaxed some other structures of this formula and put them higher, and DFT didn't calculate them, so one may still be lower."]}, "run_times": {"this_property": ["r²SCAN+SOC single point with band energies, 4 runs (12 atoms, 75 k-points): from 7 s (bands at 7 k-points) to 24 s (bands at 104 k-points) on 16 vCPUs (AMD EPYC), summing to 50 s.", "Gaussian-process model of a hybrid's correction to the bands, 3 runs: 1 s each on 4 vCPUs (AMD EPYC), summing to 3 s.", "HSE06+SOC single point with band energies, 2 runs (12 atoms, 32 k-points, light settings): 61 s (bands at 18 k-points) and 61 s (bands at 15 k-points) on 16 vCPUs (AMD EPYC).", "BoltzTraP2, band interpolation and Boltzmann transport (12 atoms, 4 bands, 106 irreducible k-points): 3 s on 4 vCPUs (Intel Xeon).", "BoltzTraP2, band interpolation and search for valleys (12 atoms, 4 bands, 106 irreducible k-points): 2 s on 4 vCPUs (Intel Xeon).", "Together these used 46 vCPU-minutes."]}}